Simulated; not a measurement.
{"formula": "Rb5CeO4", "space_group": "Cmmm", "property": "optical response and colour of a metal", "method": {"name": "r²SCAN+rVV10", "program": "dft", "known_error": "In our tests on 21 metals, its reflectance near 633 nm missed the measured one by 4 percentage points in the median, but by 19 to 28 in copper, TiN and AuAl₂, and in an earlier test by 38 in VN."}, "notes": ["The spectrum is that of independent particles, without local fields or spin–orbit coupling. The free electrons' damping isn't calculated, but taken as 0.1 eV. The transitions between bands are smeared by 0.1 eV, and their lifetimes, which would smooth peaks and dips, are left out.", "A reflectance is a flat surface's at normal incidence, and the colour is that of its mirror reflection in daylight. They and ε are means over polarisations. The film is free-standing and has that mean ε, and the sunlight is AM1.5G. The sphere is far smaller than the wavelength, and a value for a range is a mean over photon energy. The dip is the lowest clear local minimum from 390 to 750 nm, and its place is only rough.", "The lowest plasmon is taken as the first energy at which ε₁ rises through zero with an ε₂ under 2, or under 5 if that zero is sharp. The strongest peak of energy loss can lie far higher.", "The remaining notes are on the crystal's structure and ground state.", "r²SCAN leaves the 4f electron of trivalent Ce at the Fermi level, which can make an insulator a metal. A partly filled 4f shell has several states in r²SCAN, and a calculation can end in one that is up to 0.1 eV per atom above the lowest."], "values": {"unscreened_plasma_energy_of_free_electrons_eV": 1.18, "least_unscreened_plasma_energy_over_polarisations_eV": 0.29, "polarisation_of_plasmon_and_onset": "along a", "lowest_plasmon_eV": 1.11, "interband_onset_eV": 2.92, "width_of_clear_window_above_plasmon_eV": 1.81, "reflectance_percent": {"450 nm": 9, "550 nm": 6, "633 nm": 4, "650 nm": 3}, "permittivity_at_633_nm": {"ε1": 2.1, "ε2": 0.26}, "dip_in_reflectance": {"wavelength_nm": 700, "reflectance_percent": 2}, "interband_ε2": {"0.5 eV": 0.0, "0.75 eV": 5.7, "1 eV": 6.6, "1.25 eV": 2.0, "1.5 eV": 0.84, "2 eV": 0.24, "3 eV": 1.3, "5 eV": 1.4}, "colour_CIELAB": {"L*": 28, "a*": -1, "b*": -14, "C*": 14}, "sunlight_absorbed_by_an_opaque_piece_percent": 83, "daylight_through_a_10_nm_film_percent": 96, "width_of_hyperbolic_range_eV": 0.59, "absorption_of_a_small_sphere_in_water_um2_per_um3": {"400 to 700 nm": 3.2, "700 to 1350 nm": 11}, "mean_interband_ε2_from_800_to_2500_nm": 3.6}, "structure": {"cell": {"a": 3.726, "b": 20.364, "c": 7.685}, "sites": [["Rb", "2a", 0, 0, 0], ["Rb", "8n", 0, 0.3617, 0.2715], ["Ce", "2d", 0, 0, 0.5], ["O", "4j", 0, 0.1054, 0.5], ["O", "4l", 0, 0.5, 0.2982]], "relaxed_in": "r²SCAN+rVV10", "starting_structure": "a calculated one from the Alexandria database"}, "ground_state": {"method": "r²SCAN+rVV10", "program": "dft", "energy_above_hull_meV_per_atom": 40, "magnetic_order": "none"}, "notes_on_the_results": {"notes": ["The free electrons' plasma energy is 1.18 eV (2.0 along a, 0.4 along b and 0.3 along c). The plasmon is given for light polarised along a, where the crystal conducts best. With the transitions between bands, the lowest plasmon lies at 1.11 eV, where that polarisation's ε₁ rises through zero and ε₂, with the free electrons' part, is 0.33. By axis, the lowest plasmons are: 1.11 eV along a, 1.42 eV (a zero at 0.12 eV is too damped) along b and 1.42 eV along c.", "Up to 8 eV, the mean ε₂ of the transitions between bands has local peaks of 9.9 at 0.9 eV and 2.1 at 4.6 eV. For light polarised along a, the ε₂ of the transitions between bands first reaches 1 at 2.92 eV. It stays under 1 from the plasmon up to 2.92 eV, which is a clear window of 1.81 eV.", "Between 0.5 and 5 eV, a small sphere of it in water absorbs with its most prominent peak at 0.76 eV, where its cross-section for each volume is 32 μm² per μm³ and ε is −3.5 + 0.87i for the polarisation that absorbs most. The sphere's plasmon needs ε₁ near −3.5 and a small ε₂.", "From 0.3 eV, the lowest energy that is looked at, to 0.89 eV the crystal is hyperbolic: ε₁ is negative for one polarisation and positive for another, and in both larger in size than ε₂. The loss matters least at 0.64 eV, where ε is −6.2 + 1.4i along a, 16 + 1.6i along b and 8.1 + 0.07i along c. Its upper end is set by the positive ε₁, and just beyond it ε is 9.7 + 11i along c.", "Correlation, which makes the electrons of a narrow f band heavier, is left out, so the real plasma energies are probably lower. Local fields would change ε most for light polarised perpendicular to its layers. Its free electrons move almost only along one direction. Such a metal often opens a gap by a Peierls distortion, which needs a larger cell or less symmetry than the relaxation allows. r²SCAN+rVV10 misplaces the f levels of Ce, so the transitions from or to them are unreliable.", "The remaining notes are on the crystal's structure and ground state.", "The crystal's relaxation began in space group C2/m with 10 atoms in the primitive cell, and ended within 0.03 Å of the higher symmetry of space group Cmmm."]}, "run_times": {"this_property": ["r²SCAN+rVV10 single point with independent-particle optics (10 atoms, 240 k-points, 120-point k-mesh for the optics, 132 bands, k·p interpolation between the k-points): 38 s on 16 vCPUs (Intel Xeon)."]}}